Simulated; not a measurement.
{"formula": "Y2BiAs", "space_group": "P6_3/mmc", "property": "plasma frequency and Fermi velocity", "method": {"name": "r²SCAN+rVV10", "program": "The DFT code and BoltzTraP2 26.3.1", "known_error": "In our tests on 28 metals, its plasma frequencies missed the measured ones by 13% in the median and were mostly too high, most of all in the magnets Fe and FeSn, at 1.7 and 2.6 times the measured."}, "notes": ["BoltzTraP2 interpolated the bands from 3410 irreducible k-points. The sums over the Fermi surface are at 300 K, without spin–orbit coupling. The plasma frequency is Drude's, unscreened. All electrons are taken to have one mean free path λ, which isn't calculated. Correlations that make electrons heavier are left out."], "structure": {"cell": {"a": 4.245, "c": 14.293}, "sites": [["Y", "4f", "1/3", "2/3", 0.612], ["Bi", "2c", "1/3", "2/3", 0.25], ["As", "2a", 0, 0, 0]], "relaxed_in": "r²SCAN+rVV10", "starting_structure": "a calculated one from the Alexandria database"}, "values": {"plasma_frequency_eV": 2.26, "rms_fermi_velocity_1e5_m_per_s": 5.71, "resistivity_times_mean_free_path_1e-16_ohm_m2": 57.0, "lowest_plasma_frequency_eV": 1.62, "highest_plasma_frequency_eV": 2.51, "resistivity_times_mean_free_path_along_best_axis_1e-16_ohm_m2": 47.5, "resistivity_times_mean_free_path_along_worst_axis_1e-16_ohm_m2": 95.7}, "ground_state": {"method": "r²SCAN+rVV10", "program": "dft", "energy_above_hull_meV_per_atom": 48, "magnetic_order": "none"}, "notes_on_the_results": {"notes": ["The plasma frequency is 2.51 eV in the ab plane and 1.62 along c, with a root mean square of 2.26. On their own k-mesh, these sums have 0.17 states per eV and atom at the Fermi level.", "The resistivity times λ is 47.5 × 10⁻¹⁶ Ω m² in the ab plane and 95.7 along c, with a harmonic mean of 57.0.", "The remaining notes are on the crystal's structure and ground state.", "Spin–orbit coupling takes the ground state's density of states at the Fermi level from 0.17 to 0.20 per eV per atom."]}, "run_times": {"this_property": ["r²SCAN+rVV10 single point with band energies (8 atoms, 243 k-points, bands at 48 k-points): 11 s on 4 vCPUs (Intel Xeon).", "r²SCAN+rVV10 single point with band energies, 11 runs (8 atoms, 243 k-points): from 5 s (bands at 90 k-points) to 31 s (bands at 1,705 k-points) on 16 vCPUs (AMD EPYC), summing to 3.3 min.", "BoltzTraP2, band interpolation and Boltzmann transport, 5 runs (8 atoms, 7 bands): from 3 s (48 irreducible k-points) to 15 s (1,232 irreducible k-points) on 4 vCPUs, summing to 30 s.", "BoltzTraP2, band interpolation and Boltzmann transport (8 atoms, 7 bands, 3,410 irreducible k-points): 2.0 min on 32 vCPUs (AMD EPYC).", "Together these used 2.0 vCPU-hours."]}}